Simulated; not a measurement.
{"formula": "CuSc6Br10", "space_group": "P-1", "property": "electric field gradients and quadrupole couplings", "method": {"name": "r²SCAN+rVV10", "program": "dft", "known_error": "In our tests on 74 crystals, 83 quadrupole couplings of various elements lay typically 10% from the measured ones, and within 25% four times in five, though small ones can be far off."}, "notes": ["The gradients are for atoms at rest. Vzz is the tensor's principal value of largest size. A coupling is the size of eQVzz/h, for the isotope's tabulated quadrupole moment Q (Stone, IAEA, INDC(NDS)-0833, 2021). A site's number counts its element's sites in the structure's order."], "caution": "Some of these results are doubtful; see the notes after them.", "values": {"sites": {"Cu": {"Vzz_1e21_V_per_m2": 0.44, "asymmetry": 0.76, "Vzz_axis": "at 58° to its shortest bond (to Sc)", "isotope": "63Cu", "quadrupole_coupling_size_MHz": 2.33, "highest_NQR_line_MHz": 1.27}, "Sc1": {"Vzz_1e21_V_per_m2": -3.26, "asymmetry": 0.26, "isotope": "45Sc", "quadrupole_coupling_size_MHz": 17.3, "highest_NQR_line_MHz": 3.69}, "Sc2": {"Vzz_1e21_V_per_m2": -3.87, "asymmetry": 0.17, "isotope": "45Sc", "quadrupole_coupling_size_MHz": 20.6, "highest_NQR_line_MHz": 4.4}, "Sc3": {"Vzz_1e21_V_per_m2": -4.04, "asymmetry": 0.54, "isotope": "45Sc", "quadrupole_coupling_size_MHz": 21.5, "highest_NQR_line_MHz": 4.47}, "Br1": {"Vzz_1e21_V_per_m2": -14.6, "asymmetry": 0.81, "isotope": "79Br", "quadrupole_coupling_size_MHz": 109, "highest_NQR_line_MHz": 60.1}, "Br2": {"Vzz_1e21_V_per_m2": 2.53, "asymmetry": 0.17, "isotope": "79Br", "quadrupole_coupling_size_MHz": 18.9, "highest_NQR_line_MHz": 9.5}, "Br3": {"Vzz_1e21_V_per_m2": -14.7, "asymmetry": 0.78, "isotope": "79Br", "quadrupole_coupling_size_MHz": 110, "highest_NQR_line_MHz": 60.1}, "Br4": {"Vzz_1e21_V_per_m2": -9.24, "asymmetry": 0.13, "isotope": "79Br", "quadrupole_coupling_size_MHz": 68.9, "highest_NQR_line_MHz": 34.6}, "Br5": {"Vzz_1e21_V_per_m2": 6.71, "asymmetry": 0.08, "isotope": "79Br", "quadrupole_coupling_size_MHz": 50.1, "highest_NQR_line_MHz": 25.1}}}, "structure": {"cell": {"a": 6.712, "b": 8.517, "c": 8.551, "alpha": 107.48, "beta": 97.03, "gamma": 104.79}, "sites": [["Cu", "1a", 0, 0, 0], ["Sc", "2i", 0.0308, 0.7006, 0.9093], ["Sc", "2i", 0.1197, 0.0406, 0.7458], ["Sc", "2i", 0.3684, 0.1343, 0.1752], ["Br", "2i", 0.0888, 0.3695, 0.819], ["Br", "2i", 0.2042, 0.7332, 0.6428], ["Br", "2i", 0.2668, 0.0895, 0.462], ["Br", "2i", 0.358, 0.4551, 0.273], ["Br", "2i", 0.4534, 0.8166, 0.0925]], "relaxed_in": "r²SCAN+rVV10", "starting_structure": "a guess, made by putting other elements into another crystal's structure, and relaxing or resizing it with learned potentials"}, "ground_state": {"method": "r²SCAN+rVV10", "program": "dft", "energy_above_hull_meV_per_atom": 0, "magnetic_order": "none"}, "notes_on_the_results": {"notes": ["At Cu, a coarser mesh of k-points changes the gradient by 18%.", "By Löwdin's projections, Cu's d orbitals hold 9.53 electrons, and dxy + dx²−y² − (dxz + dyz)/2 − dz² is 0.00, with z along the axis of Vzz. These counts move charge from anions to cations, so they compare only between sites with like neighbours, and to about 0.03 electron. A positive imbalance makes Vzz more positive, but uneven p orbitals, which aren't counted, often outweigh it.", "At Sc1, Sc2, Sc3, Br1, Br2, Br3, Br4 and Br5, a coarser mesh of k-points may change the gradient by up to a quarter, or by 0.04 × 10²¹ V/m² where it is small.", "Where the asymmetry is near 1, Vzz's sign and axis say little.", "The remaining notes are on the crystal's structure and ground state.", "The ground state's Fermi level lies about 0.3 eV above a gap of about 0.4 eV, with 1 electron between them for every 17 atoms."]}, "run_times": {"this_property": ["r²SCAN+rVV10 single point with electric field gradients, 2 runs (17 atoms): 68 s (490 k-points) and 73 s (240 k-points) on 16 vCPUs (Intel Xeon).", "r²SCAN+rVV10 single point (17 atoms, 240 k-points): 97 s on 16 vCPUs (Intel Xeon).", "Together these used 63 vCPU-minutes."]}}